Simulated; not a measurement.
{"layers_of": "dmap", "formula": "C5H12NO", "series": "Only the coverage changes.", "abbreviations": {"dmap": "1-dimethylamino-2-propoxide, C5H12NO"}, "face": "NiSi₂(111)", "about": "Part of a network of reactions for the thermal atomic layer deposition of NiSi2 on itself. The slab was cut from the crystal at rev-vdW-DF2's lattice (a = 5.437 Å), and is 10.9 Å thick, with its lowest 50% of atoms held and Si outermost. In rev-vdW-DF2 it had the lowest surface energy of 18 endings of 9 low-index faces that aren't polar, each in its smallest cell, at chemical potentials midway between those of the film's equilibria with its two neighbouring solids. In rev-vdW-DF2's tests of this slab with Cl, CO and an adatom, a finer k-mesh than the energies' moved an energy of adsorption by up to 0.02 eV (2.5%), a wider cell (where the site was the same) by 0.009 eV (1.1%), and more held layers by 0.01 eV (1.2%), where the percentages are of those energies' mean size.", "method": "Plane-wave PAW DFT in our DFT code. rev-vdW-DF2 made the structures and vibrations, from starts that learned potentials proposed, and r²SCAN+rVV10, optB88-vdW and RPBE are single points on those structures. optB88-vdW is close kin to rev-vdW-DF2, so their agreement shows little. RPBE has no dispersion, so it binds large fragments too weakly, to the slab and to each other. A star marks what is adsorbed. Energies are electronic, with no zero-point energy unless they say so. PET-MAD ran with D3 dispersion. The slab is Ni36Si72, with its lowest 54 atoms held, in a cell of 1.15 nm² by 32.5 Å, with a dipole correction. Its k-mesh is 2×2 shifted for structures and 3×3 shifted for energies, which are extrapolated from a Gaussian smearing of 0.2 eV. Each energy had a search for lower electronic states. rev-vdW-DF2's also tested for a magnet, and the other methods have spin only where it found one. Each layer is the lowest that was found with every copy whole and touching the slab, and with no atom of the slab over about 1.8 Å from its site. It has to repeat with the cell, so an order that doesn't fit is missed. Copies may not come within bonding distance, of about 1.25 single bonds, except by metal, Si or B atoms, or as bare P. Nothing here tests a layer against breaking up, or against a compound of the film. The cell holds only a few copies, and some counts can't pack evenly in it. So where the binding jumps, and by how much, depends on the cell as well as on the ligand. ", "known_errors": ["Against 9 binding energies of H, O and small molecules on Ru, Rh and Ir, derived from measurements, the mean absolute error was 0.33 eV (29% of the mean size) in rev-vdW-DF2, 0.49 (43%) in r²SCAN+rVV10, 0.33 (29%) in optB88-vdW and 0.29 (25%) in RPBE. In rev-vdW-DF2, all of them were too strong. RPBE's error is mostly that of NH₃ and two alkanes, which it binds too weakly or not at all. In rev-vdW-DF2, 7 differences between them of over 0.2 eV (0.61 on average) were 25% off, and 100% had the right sign. So rev-vdW-DF2 missed our pass mark (0.2 eV and 25%, with differences under 50% off and 85% right in sign). Trends between faces are barely tested. No measured case had a halogen, a precursor or a large ligand, or was on Mo or a compound.", "Against the 7 densest layers seen in vacuum on Ru and Rh, the mean absolute error was 0.10 of a layer (17% of the mean size) in rev-vdW-DF2, 0.14 (23%) in r²SCAN+rVV10, 0.10 (17%) in optB88-vdW and 0.08 (14%) in RPBE. Ours end where one more molecule binds by under 30 kT, partly at assumed temperatures, and Cl's and Br's were 56% and 31% too dense in rev-vdW-DF2, though slow sticking may limit the measured ones. Against 2 measured falls of binding with coverage on Ru, the mean absolute error was 0.18 eV (41% of the mean size) in rev-vdW-DF2, 0.15 (34%) in r²SCAN+rVV10, 0.18 (40%) in optB88-vdW and 0.07 (16%) in RPBE. So rev-vdW-DF2 met our pass mark (20% in the layers, and 0.2 eV and 50% in the falls). No measured case was of a large ligand, or on Mo or a compound.", "For 42 random fragments and faces, a search twice as long from another seed differed by 0.010 eV a copy on average over 216 counts (4% of their mean change with coverage), and 0.24 at worst, where no atom of the slab had moved by over 0.8 Å. Where one had, it was 0.037 eV a copy on average over 69 counts (11% of their mean change with coverage), and 0.23 at worst.", "In 54 random cases with no spin in the narrower cells, VASP's r²SCAN+rVV10 gave the changes in a copy's mean energy with coverage within 0.011 eV of this program's on average (2.4% of their mean size), and 0.05 eV at worst."], "search": "At each count the learned potential PET-MAD began 48 to 96 relaxations, of ordered and random arrangements and of changes to the lowest. Another learned potential also ranked the lowest, with short anneals. DFT relaxed up to 5 of each count, and a lower one may exist.", "reaction": "5 CH4(g) + H2O(g) + NH3(g) → dmap* + 6.5 H2(g)", "how_to_read": "A further copy's energy is the mean for those added since the row before. Structures have z from the clean slab's highest atom, and leave out H. Distances between copies leave out H.", "clean_face_in_rev-vdW-DF2": {"sides_Å": [[11.53, 0.0], [-5.77, 9.99]], "repeats_of_its_smallest_cell": 9, "work_function_eV": 4.74, "highest_atoms_Å": "Si 0.06 2.19 -1.44; Si -1.87 5.52 -1.44; Si -3.79 8.85 -1.44; Si 3.90 2.19 -1.44; Si 1.98 5.52 -1.44; Si 0.06 8.85 -1.44; Si 7.75 2.19 -1.44; Si 5.82 5.52 -1.44; Si 3.90 8.85 -1.44; Ni 1.98 1.08 -0.72; Ni 0.06 4.41 -0.73; Ni -1.87 7.74 -0.72; Ni 5.82 1.08 -0.72; Ni 3.90 4.41 -0.72; Ni 1.98 7.74 -0.72; Ni 9.67 1.08 -0.72; Ni 7.75 4.41 -0.72; Ni 5.82 7.74 -0.72; Si 5.82 9.96 0.00; Si 9.67 3.30 0.00; Si 7.75 6.63 0.00; Si -1.87 9.96 0.00; Si 1.98 3.30 0.00; Si 0.06 6.63 0.00; Si 1.98 9.96 0.00; Si 5.82 3.30 0.00; Si 3.90 6.63 0.00"}, "layers": [{"copies": 1, "per_nm²": 0.9, "each_further_copy_eV": {"rev-vdW-DF2": 2.63, "r²SCAN+rVV10": 2.97, "optB88-vdW": 2.47, "RPBE": 5.07, "range": "2.60 eV, 79% of their mean size (0.50 eV without RPBE)", "signs": "agree"}, "in_rev-vdW-DF2": {"copies_by_their_bonds": {"N to 1 Si; O to 1 Si": 1}, "bonds_to_the_slab_Å": {"N–Si": "2.18", "O–Si": "1.68"}, "mean_bader_charge_e": -0.79, "work_function_eV": 3.58, "largest_move_of_a_slab_atom_Å": 0.1, "structure_Å": "C 2.97 1.31 3.55; C 3.91 1.37 2.36; O 3.88 0.08 1.72; C 5.36 1.73 2.72; N 5.83 3.07 2.25; C 7.24 3.23 2.69; C 5.02 4.17 2.82"}}, {"copies": 2, "per_nm²": 1.7, "each_further_copy_eV": {"rev-vdW-DF2": 2.64, "r²SCAN+rVV10": 3.03, "optB88-vdW": 2.41, "RPBE": 5.38, "range": "2.97 eV, 88% of their mean size (0.62 eV without RPBE)", "signs": "agree"}, "mean_of_all_copies_eV": {"rev-vdW-DF2": 2.64, "r²SCAN+rVV10": 3.0, "optB88-vdW": 2.44, "RPBE": 5.22}, "in_rev-vdW-DF2": {"copies_by_their_bonds": {"N to 1 Si; O to 1 Si": 2}, "bonds_to_the_slab_Å": {"N–Si": "2.15 to 2.23", "O–Si": "1.70"}, "to_the_nearest_other_copy_Å": "3.28", "mean_bader_charge_e": -0.82, "work_function_eV": 2.92, "largest_move_of_a_slab_atom_Å": 0.11, "structure_Å": "C 6.73 1.49 3.49; C 7.72 1.47 2.33; O 7.67 0.17 1.74; C 9.16 1.80 2.74; N 9.67 3.13 2.29; C 11.07 3.25 2.72; C 8.88 4.25 2.85; C 0.68 7.45 3.91; C 1.26 7.05 2.56; O 0.19 6.47 1.79; C 2.44 6.05 2.70; N 3.77 6.55 2.22; C 4.80 5.56 2.64; C 4.12 7.87 2.80"}}, {"copies": 3, "per_nm²": 2.6, "each_further_copy_eV": {"rev-vdW-DF2": 3.1, "r²SCAN+rVV10": 3.54, "optB88-vdW": 2.79, "RPBE": 5.47, "range": "2.68 eV, 72% of their mean size (0.75 eV without RPBE)", "signs": "agree"}, "mean_of_all_copies_eV": {"rev-vdW-DF2": 2.79, "r²SCAN+rVV10": 3.18, "optB88-vdW": 2.56, "RPBE": 5.31}, "in_rev-vdW-DF2": {"copies_by_their_bonds": {"N to 1 Si; O to 1 Si": 2, "O to 1 Si": 1}, "bonds_to_the_slab_Å": {"N–Si": "2.11 to 2.22", "O–Si": "1.68 to 1.70"}, "to_the_nearest_other_copy_Å": "3.32 to 3.37", "mean_bader_charge_e": -0.83, "work_function_eV": 3.02, "largest_move_of_a_slab_atom_Å": 0.14, "structure_Å": "C 6.84 1.39 3.57; C 7.77 1.42 2.37; O 7.72 0.13 1.75; C 9.22 1.77 2.73; N 9.69 3.11 2.29; C 11.10 3.25 2.71; C 8.90 4.21 2.88; C 0.79 7.23 4.01; C 1.29 6.96 2.60; O 0.18 6.47 1.83; C 2.46 5.95 2.61; N 3.79 6.48 2.17; C 4.83 5.51 2.59; C 4.11 7.80 2.75; C -2.92 11.58 3.33; C -2.79 10.19 2.72; O -1.71 10.19 1.77; C -2.43 9.12 3.76; N -3.33 9.05 4.90; C -4.66 8.63 4.51; C -2.79 8.17 5.92"}}, {"copies": 4, "per_nm²": 3.5, "each_further_copy_eV": {"rev-vdW-DF2": 4.1, "r²SCAN+rVV10": 4.61, "optB88-vdW": 3.68, "RPBE": 6.33, "range": "2.65 eV, 57% of their mean size (0.93 eV without RPBE)", "signs": "agree"}, "mean_of_all_copies_eV": {"rev-vdW-DF2": 3.12, "r²SCAN+rVV10": 3.54, "optB88-vdW": 2.84, "RPBE": 5.56}, "in_rev-vdW-DF2": {"copies_by_their_bonds": {"O to 1 Si": 3, "N to 1 Si; O to 1 Si": 1}, "bonds_to_the_slab_Å": {"N–Si": "2.08", "O–Si": "1.66 to 1.69"}, "to_the_nearest_other_copy_Å": "3.05 to 3.29", "mean_bader_charge_e": -0.83, "work_function_eV": 3.38, "largest_move_of_a_slab_atom_Å": 0.23, "structure_Å": "C 4.71 3.30 3.86; C 4.76 3.99 2.51; O 5.80 3.39 1.73; C 5.01 5.50 2.65; N 3.91 6.41 2.18; C 4.22 7.76 2.71; C 2.57 6.00 2.69; C 2.07 -0.93 2.77; C 1.14 0.27 2.85; O 0.08 0.22 1.88; C 0.48 0.31 4.24; N 1.46 0.53 5.31; C 1.75 1.94 5.49; C 1.03 -0.08 6.56; C 2.74 10.77 3.71; C 1.50 10.53 2.88; O 1.85 9.66 1.78; C 0.35 9.87 3.64; N 0.71 8.62 4.33; C 1.02 8.85 5.74; C -0.35 7.63 4.23; C -0.37 3.93 3.29; C -1.69 4.32 2.66; O -2.06 3.27 1.76; C -2.88 4.49 3.63; N -2.58 5.29 4.82; C -3.69 6.13 5.23; C -2.15 4.47 5.95"}}, {"copies": 5, "per_nm²": 4.3, "each_further_copy_eV": {"rev-vdW-DF2": 4.66, "r²SCAN+rVV10": 4.99, "optB88-vdW": 4.29, "RPBE": 8.1, "range": "3.81 eV, 69% of their mean size (0.70 eV without RPBE)", "signs": "agree"}, "mean_of_all_copies_eV": {"rev-vdW-DF2": 3.43, "r²SCAN+rVV10": 3.83, "optB88-vdW": 3.13, "RPBE": 6.07}, "in_rev-vdW-DF2": {"copies_by_their_bonds": {"O to 1 Si": 4, "N to 1 Si; O to 1 Si": 1}, "bonds_to_the_slab_Å": {"N–Si": "2.03", "O–Si": "1.67 to 1.69"}, "to_the_nearest_other_copy_Å": "3.00 to 3.11", "mean_bader_charge_e": -0.83, "work_function_eV": 3.29, "largest_move_of_a_slab_atom_Å": 0.23, "structure_Å": "C -1.94 7.04 3.11; C -0.63 6.32 2.92; O 0.15 6.87 1.83; C 0.35 6.30 4.12; N -0.21 5.96 5.44; C 0.80 5.37 6.29; C -0.84 7.08 6.13; C 11.61 2.97 2.99; C 10.09 2.93 2.98; O 9.60 3.58 1.79; C 9.46 3.70 4.16; N 8.97 2.89 5.29; C 10.08 2.28 6.02; C 8.19 3.74 6.19; C 3.74 5.84 4.05; C 3.99 5.46 2.60; O 3.87 6.62 1.79; C 5.40 4.82 2.49; N 5.50 3.40 2.03; C 6.78 2.88 2.56; C 4.39 2.56 2.53; C 0.40 9.60 3.24; C 1.86 9.30 2.98; O 2.34 10.08 1.86; C 2.74 9.70 4.18; N 2.32 9.06 5.45; C 3.44 8.59 6.26; C 1.48 9.93 6.27; C -5.21 7.97 3.14; C -4.60 9.28 2.69; O -5.57 9.98 1.88; C -4.25 10.21 3.87; N -3.46 9.58 4.94; C -2.48 10.51 5.48; C -4.28 9.08 6.03"}}, {"copies": 6, "per_nm²": 5.2, "each_further_copy_eV": {"rev-vdW-DF2": 5.65, "r²SCAN+rVV10": 6.17, "optB88-vdW": 5.11, "RPBE": 9.2, "range": "4.09 eV, 63% of their mean size (1.06 eV without RPBE)", "signs": "agree"}, "mean_of_all_copies_eV": {"rev-vdW-DF2": 3.8, "r²SCAN+rVV10": 4.22, "optB88-vdW": 3.46, "RPBE": 6.59}, "in_rev-vdW-DF2": {"copies_by_their_bonds": {"O to 1 Si": 6}, "bonds_to_the_slab_Å": {"O–Si": "1.67 to 1.68"}, "to_the_nearest_other_copy_Å": "3.05", "mean_bader_charge_e": -0.81, "work_function_eV": 3.55, "largest_move_of_a_slab_atom_Å": 0.26, "structure_Å": "C 3.39 3.99 3.11; C 1.94 4.33 2.88; O 1.44 3.51 1.80; C 1.09 4.02 4.12; N 1.54 4.74 5.32; C 0.66 5.82 5.72; C 1.88 3.91 6.46; C 1.47 0.66 3.11; C 0.02 1.00 2.88; O -0.48 0.18 1.80; C -0.83 0.69 4.12; N -0.38 1.41 5.32; C -1.26 2.49 5.72; C -0.05 0.58 6.46; C 5.31 7.32 3.11; C 3.86 7.66 2.88; O 3.37 6.84 1.80; C 3.02 7.35 4.12; N 3.46 8.07 5.32; C 2.58 9.15 5.72; C 3.80 7.24 6.46; C 0.47 9.62 2.81; C -1.00 9.95 3.00; O -1.77 9.47 1.87; C -1.50 9.26 4.29; N -1.08 9.96 5.51; C -2.04 10.98 5.89; C -0.84 9.09 6.65; C -1.45 6.29 2.81; C -2.92 6.62 3.00; O -3.70 6.14 1.87; C -3.42 5.93 4.29; N -3.00 6.63 5.51; C -3.96 7.65 5.89; C -2.76 5.76 6.65; C 8.16 2.96 2.81; C 6.69 3.29 3.00; O 5.92 2.81 1.87; C 6.19 2.60 4.29; N 6.61 3.30 5.51; C 5.65 4.32 5.89; C 6.85 2.43 6.65"}}, {"copies": 7, "per_nm²": 6.1, "mean_of_all_copies_eV": {"rev-vdW-DF2": 4.94, "r²SCAN+rVV10": 5.37, "optB88-vdW": 4.63, "RPBE": 8.06}, "in_rev-vdW-DF2": {"copies_by_their_bonds": {"O to 1 Si": 6, "H to 1 Ni; N to 1 Si; O to 1 Si": 1}, "bonds_to_the_slab_Å": {"H–Ni": "1.78", "N–Si": "1.93", "O–Si": "1.67 to 1.73"}, "to_the_nearest_other_copy_Å": "2.75 to 2.84", "mean_bader_charge_e": -0.83, "work_function_eV": 2.96, "largest_move_of_a_slab_atom_Å": 1.52, "structure_Å": "C 3.82 4.10 3.11; C 2.34 3.93 3.21; O 1.85 3.19 2.05; C 2.07 3.21 4.55; N 2.16 4.14 5.71; C 0.93 4.86 6.00; C 2.59 3.48 6.94; C 1.42 0.30 3.00; C 0.02 0.81 2.93; O -0.66 0.17 1.82; C -0.78 0.68 4.24; N 0.03 0.89 5.46; C -0.66 1.59 6.52; C 0.48 -0.37 6.01; C 4.91 7.57 3.21; C 3.43 7.62 2.99; O 3.14 6.72 1.89; C 2.75 7.10 4.28; N 3.19 7.83 5.47; C 2.40 9.02 5.69; C 3.27 7.07 6.70; C 0.14 10.31 3.24; C -1.35 10.12 3.22; O -1.82 9.68 1.93; C -1.71 9.13 4.35; N -1.07 9.47 5.62; C -1.70 10.61 6.24; C -1.08 8.36 6.57; C -2.63 6.12 4.43; C -3.98 6.65 4.07; O -4.39 5.99 2.79; C -4.84 6.36 5.36; N -4.12 6.55 6.65; C -4.95 6.97 7.77; C -3.16 5.54 7.16; C 8.17 1.80 2.74; C 7.23 2.99 2.95; O 6.18 2.99 1.97; C 6.43 3.19 4.27; N 7.07 3.24 5.59; C 6.05 3.53 6.61; C 7.70 2.01 6.02; C -1.11 3.79 3.78; C -1.29 4.37 2.39; O -1.23 3.31 1.45; C -0.18 5.40 2.18; N -0.48 6.63 1.40; C 0.32 7.71 2.01; C -1.91 6.97 1.42"}}], "denser_layers": "The search stopped once further copies bound over 3.5 eV more weakly than a lone one on PET-MAD. Beyond 6 in the cell further copies bind over 3.5 eV more weakly than a lone one in rev-vdW-DF2, so those rows are forced packings. A real layer may saturate well before that, or take up more by rebuilding the face further.", "whether_the_methods_agree_on_further_copies": {"margin_eV": 0.05, "on_each_member's_sign": {"agree": 6, "disagree": 0}, "on_each_pair's_order": {"agree": 14, "disagree": 1}}, "doubts": ["Some of these results are doubtful; see the notes after them."], "notes_on_the_results": {"doubts": ["With 7 in the cell, atoms of the slab move by up to 1.5 Å, which the listed structures don't show. So those energies include a lifting of atoms or a rebuilding of the face, which wasn't searched for itself. They can lie several eV a cell above the lowest, so no further copy's energy is listed between such a row and the next."]}, "run_times": ["a search for a fragment's layers with the learned potential PET-MAD (279 atoms): 8,311 s on 16 vCPUs (Intel Xeon).", "anneals by molecular dynamics, and relaxations with a learned potential, and not DFT, 7 runs (127 to 241 atoms): 105 to 161 s each on one shared H100.", "relaxations with a learned potential, and not DFT, 7 runs (127 to 241 atoms): 2 to 3 s each on one shared H100.", "rev-vdW-DF2 relaxation of a slab in our DFT code, 31 runs (108 to 241 atoms): 33 to 1,372 s each on 16 vCPUs (AMD EPYC, Intel Xeon).", "rev-vdW-DF2 single point on a slab in our DFT code, with a search for lower electronic states, 6 runs (108 to 184 atoms): 47 to 534 s each on 16 vCPUs (AMD EPYC, Intel Xeon).", "r²SCAN+rVV10 single point on a slab in our DFT code, with a search for lower electronic states, 5 runs (108 to 184 atoms): 190 to 325 s each on 16 vCPUs (AMD EPYC).", "optB88-vdW single point on a slab in our DFT code, with a search for lower electronic states, 5 runs (108 to 184 atoms): 76 to 181 s each on 16 vCPUs (AMD EPYC, Intel Xeon).", "RPBE single point on a slab in our DFT code, with a search for lower electronic states, 5 runs (108 to 184 atoms): 42 to 97 s each on 16 vCPUs (AMD EPYC, Intel Xeon).", "rev-vdW-DF2 single point on a slab in our DFT code, with a search for lower electronic states, 3 runs (203 to 241 atoms): 269 to 797 s each on 32 vCPUs (AMD EPYC, Intel Xeon).", "r²SCAN+rVV10 single point on a slab in our DFT code, with a search for lower electronic states, 3 runs (203 to 241 atoms): 226 to 688 s each on 32 vCPUs (Intel Xeon).", "optB88-vdW single point on a slab in our DFT code, with a search for lower electronic states, 3 runs (203 to 241 atoms): 85 to 220 s each on 32 vCPUs (AMD EPYC, Intel Xeon).", "RPBE single point on a slab in our DFT code, with a search for lower electronic states, 3 runs (203 to 241 atoms): 85 to 142 s each on 32 vCPUs (AMD EPYC, Intel Xeon)."]}